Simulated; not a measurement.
{"formula": "Zr2NiRuSb2", "space_group": "I-42d", "property": "piezoelectric response", "method": {"name": "r²SCAN, from the Berry phases and stresses of strained cells, the Born charges and the vibrations at Γ, at 0 K", "program": "our DFT code", "known_error": "In our tests of r²SCAN on three crystals like wurtzite, d₃₃ was 2 to 20% from the measured one, and a soft crystal's coefficients, or those whose electrons' and atoms' parts largely cancel, can be much further off."}, "notes": ["The coefficients are the independent ones of one domain, in Voigt's notation, with x along a and y in the plane of a and b. e is for a held strain, and d for a free crystal. Both change sign in the inverted crystal.", "The values leave out spin–orbit coupling."], "caution": "The crystal's structure or ground state is in some doubt; see the notes after the results.", "values": {"largest_longitudinal_e_C_per_m2": 0.41, "largest_longitudinal_d_pC_per_N": 3.0, "largest_shear_d_pC_per_N": 5.7, "size_of_hydrostatic_d_pC_per_N": 0.0, "largest_longitudinal_g_mV_m_per_N": 13.2, "largest_thickness_coupling_k2_percent": 0.3, "largest_shear_thickness_coupling_k2_percent": 0.9, "largest_clamped_film_e31f_C_per_m2": 0.46, "largest_harvesting_figure_GPa": 0.92, "e_C_per_m2": {"e14": 0.34, "e36": 0.4}, "d_pC_per_N": {"d14": 4.9, "d36": 5.7}, "elastic_constants_GPa": {"C11": 249, "C12": 88.8, "C13": 88.8, "C33": 247, "C44": 69.6, "C66": 69.0}}, "structure": {"cell": {"a": 6.215, "c": 12.415}, "sites": [["Zr", "8d", 0.2473, 0.25, 0.125], ["Ni", "4a", 0, 0, 0], ["Ru", "4b", 0, 0, 0.5], ["Sb", "8d", 0.7535, 0.25, 0.125]], "relaxed_in": "r²SCAN", "starting_structure": "a calculated one from the Open Quantum Materials Database"}, "ground_state": {"method": "r²SCAN", "program": "our DFT code", "energy_above_hull_meV_per_atom": 0, "magnetic_order": "none"}, "repeats": [{"of": "piezoelectricity", "report": ["Piezoelectricity: no result. In r²SCAN the least direct gap is only 0.90 eV, and under 1 eV VASP's response needs more k-points than we give it time for."]}], "notes_on_the_results": {"notes": ["The longitudinal e is largest in size along (x, y, z) = (0.58, 0.58, 0.58), at +0.41 C/m². Of that, +0.21 comes from the electrons with the atoms held, and +0.20 from the atoms' shifts.", "A plate's most nearly longitudinal thickness vibration has a coupling k² of up to 0.3%, with the plate's normal along (x, y, z) = (0.58, 0.58, 0.58). Along it, the static permittivity with the cell held is 25.4, and the stiffness against stretching is 234 GPa. A shear thickness vibration's k² is up to 0.9%, with the normal along (x, y, z) = (0.71, 0.00, 0.70). Its motion is along (x, y, z) = (0.00, 1.00, 0.00), with an e of 0.37 C/m² in size and a stiffness at zero field of 69.3 GPa. The static permittivity along that normal is 25.5.", "In a film that its substrate holds in the plane, the transverse coefficient e₃₁,f, which is the charge on its faces for a stretch in the plane, is up to 0.46 C/m² in size, with the film's normal along (x, y, z) = (0.41, 0.41, 0.81). With that normal, e₃₁,f is −0.46 C/m² for a stretch along (x, y, z) = (0.71, −0.71, 0.00), against −0.10 for one across that. Of the −0.46, −0.23 comes from the electrons with the atoms held, and −0.23 from the atoms' shifts, to which the vibration at 192 cm⁻¹ (58% Sb and 28% Zr, by kinetic energy) gives −0.17. The harvesting figure e₃₁,f²/ε is up to 0.92 GPa, with the normal along (x, y, z) = (0.42, 0.42, 0.81), where the film's relative permittivity is 25.7.", "In size, the largest longitudinal d is 3.0 pC/N, along (x, y, z) = (0.58, 0.58, 0.58). The largest voltage coefficient g of a plate with electrodes on its faces, which is d over the free crystal's permittivity, both along its normal, is 13.2 mV m/N, along (x, y, z) = (0.58, 0.58, 0.57). The largest shear coefficient of any cut is 5.7 pC/N in size, with the field along c, and the shear in the plane normal to the field. The crystal isn't polar, so an equal pressure on all sides gives no polarisation.", "The remaining notes are on the crystal's structure and ground state.", "Without spin–orbit coupling, a narrow gap in r²SCAN of a compound of Sb, Te, Hg or Tl can be too wide as well as too narrow."]}, "run_times": {"this_property": ["Our DFT code, r²SCAN DFPT Γ-point phonons, permittivity and Born charges with their ground state (12 atoms, 5×5×5 k-mesh, further k-points of its own for the field's response): 71 s on 16 vCPUs (Intel Xeon).", "Our DFT code, r²SCAN single point with Berry-phase polarisation (12 atoms, 8×8×8 k-mesh): 67 s on 4 vCPUs (Intel Xeon).", "Our DFT code, r²SCAN single point with Berry-phase polarisation, 4 runs (12 atoms, 8×8×8 k-mesh): 16 to 69 s each on 16 vCPUs, summing to 2.9 min.", "Together these used 70 vCPU-minutes."]}}